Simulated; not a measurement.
{"formula": "La3IrO7", "space_group": "Cmcm", "property": "surface energy and band edges", "of": {"face": "(1 1 0)", "terminations": ["half a plane of O, with O at 0.21 Å and LaO at 0.61 Å beneath it as cut", "half a plane of O, with O at 1.34 Å beneath it as cut"]}, "method": {"name": "r²SCAN on a slab, with HSE06 for the band edges that are marked so", "program": "dft"}, "notes": ["The cut leaves half of one plane on each side, and a face that ends in a whole plane can have very different values.", "The cut breaks 15.6 La–O (2.32 to 2.79 Å) and 1.9 Ir–O (1.97 Å) bonds per nm², for the two new faces together.", "The slab's two sides differ, so its energy and stress are their means, and any pair of numbers is in the order of the terminations.", "The slab is bare and stoichiometric. A learned potential (PET-OMat) chose its cut and starting positions, from which r²SCAN relaxed it, with its middle held.", "The values leave out spin–orbit coupling.", "The remaining notes are on the crystal's structure and ground state.", "The ground state's band edges weren't searched for again with spin–orbit coupling, so its gap with that may be too wide. The ground state's two gaps alone don't show whether spin–orbit coupling has inverted the bands.", "The magnetic orders were compared without spin–orbit coupling, which is strong on Ir, and can change which is lowest.", "r²SCAN can choose the wrong magnetic order, or give one to a crystal that really has none."], "caution": "Some of these results are doubtful; see the notes after them.", "values": {"mean_surface_energy_J_per_m2": null, "ionisation_energy_eV": null, "electron_affinity_eV": null}, "structure": {"cell": {"a": 11.264, "b": 7.446, "c": 7.608}, "sites": [["La", "4a", 0, 0, 0], ["La", "8g", 0.2208, 0.3156, 0.25], ["Ir", "4b", 0, 0.5, 0], ["O", "4c", 0, 0.4112, 0.25], ["O", "8g", 0.1299, 0.031, 0.25], ["O", "16h", 0.1249, 0.3199, 0.542]], "relaxed_in": "r²SCAN", "starting_structure": "a calculated one from the Materials Project", "slab": {"atoms": 88, "thickness_A": 24.8, "surface_cell": {"a": 6.75, "b": 7.61, "gamma": 90.0}}}, "ground_state": {"method": "r²SCAN", "program": "dft", "energy_above_hull_meV_per_atom": 0, "magnetic_order": "antiferromagnetic"}, "notes_on_the_results": {"notes": ["The slab, or the cell that it's set against, may not have kept the crystal's state of spins and orbitals. So its figures are unreliable, and none is given as a value.", "The remaining notes are on the crystal's structure and ground state.", "Without a U, the gap in r²SCAN of a compound with moments on an open d shell can be several times too narrow.", "By the formula's charges, its Ir has four 5d electrons, and in an octahedron spin–orbit coupling usually leaves such an ion with no moment (J = 0). So the real crystal may well have no moments on Ir, and no order of them. In our tests K₂OsBr₆ and Ba₂YIrO₆ kept their moments even with the coupling, though both are really non-magnetic (Warzanowski et al., doi:10.1103/PhysRevB.108.125120, 2023; and Hammerath et al., arXiv:1707.06027, 2017)."], "on_the_method": {"known_error": "None applies, since it gives no value."}}, "run_times": {"this_property": ["The learned potential PET-OMat, first guess at the structure, which DFT may not use (44 atoms): 13 s on 4 vCPUs (AMD EPYC).", "The learned potential PET-OMat, screening and relaxations of candidate slabs, 4 runs: from 3.0 min (at most 96 atoms, 1 face) to 12 min (at most 96 atoms, 5 faces) on 16 vCPUs, summing to 27 min.", "r²SCAN single point, 7 runs (spin-polarised): from 4.0 min (44 atoms, 336 k-points) to 1.7 h (264 atoms, 4 k-points, cell with vacuum) on 32 vCPUs, summing to 5.9 h.", "r²SCAN single point, 8 runs (spin-polarised): from 34 s (44 atoms, 44 k-points) to 2.2 h (132 atoms, 15 k-points, cell with vacuum) on 16 vCPUs, summing to 3.2 h.", "r²SCAN relaxation in a fixed cell, with its SCF unconverged (176 atoms, 4 k-points, spin-polarised, cell with vacuum, 4 steps): 2.8 h on 32 vCPUs (AMD EPYC).", "r²SCAN relaxation in a fixed cell, with its SCF unconverged (88 atoms, 8 k-points, spin-polarised, cell with vacuum): 57 min on 16 vCPUs (Intel Xeon).", "r²SCAN relaxation in a fixed cell, out of memory (176 atoms, 4 k-points, spin-polarised, cell with vacuum): 4 s on 32 vCPUs (AMD EPYC).", "r²SCAN relaxation in a fixed cell, 5 runs (spin-polarised, cell with vacuum): from 2.1 h (176 atoms, 4 k-points, 8 steps) to 9.3 h (264 atoms, 9 k-points, 8 steps) on 32 vCPUs, summing to 26 h.", "r²SCAN relaxation in a fixed cell, 3 runs (spin-polarised, cell with vacuum): from 18 min (44 atoms, 12 k-points, 9 steps) to 2.5 h (88 atoms, 30 k-points, 5 steps) on 16 vCPUs, summing to 4.7 h.", "r²SCAN single point with band energies, 2 runs (spin-polarised, cell with vacuum): 49 min (88 atoms, 64 k-points, bands at 20 k-points) and 3.5 h (264 atoms, 4 k-points, bands at 14 k-points) on 32 vCPUs.", "r²SCAN single point with band energies, 2 runs (44 atoms, bands at 1 k-point, spin-polarised): 15 s (12 k-points) and 63 s (36 k-points) on 16 vCPUs.", "r²SCAN single point, out of memory (264 atoms, 16 k-points, spin-polarised, cell with vacuum): 82 s on 32 vCPUs (Intel Xeon).", "r²SCAN relaxation in a fixed cell, unfinished (88 atoms, 8 k-points, spin-polarised, cell with vacuum): 6.3 h on 32 vCPUs (AMD EPYC).", "HSE06 single point with band energies (44 atoms, 12 k-points, bands at 2 k-points, spin-polarised): 17 min on 32 vCPUs (Intel Xeon).", "HSE06 single point (44 atoms, 9 k-points, spin-polarised, cell with vacuum): 86 min on 16 vCPUs (AMD EPYC).", "Together these used 1639 vCPU-hours.", "These runs were for 4 cuts of its faces together."]}}